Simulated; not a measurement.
{"formula": "C8H4Br3N", "space_group": "P2_1/c", "property": "Bader charges", "method": {"name": "r²SCAN+rVV10, with Bader's analysis of the density", "program": "our DFT code", "known_error": "In our tests on over 100 crystals, our DFT code's and VASP's mean charges of an element differed by 0.01 e in the median, and by about 0.3 e at most, in perchlorates, where our DFT code's match a calculation with all the electrons."}, "notes": ["Sites are numbered by element in the order of the structure's list, and are given only where an element's atoms differ by 0.05 e or more.", "A Bader charge is not an oxidation state: in a salt it's usually smaller, and in an alloy it also counts how the atoms share the space.", "Our own script averages the atoms' charges, and gives any maximum of the density on a bond between two like atoms of a non-metal or metalloid to those atoms.", "The remaining notes are on the crystal's structure and ground state.", "In a crystal of molecules, the gap in r²SCAN+rVV10 was typically 35 to 45% narrower than by G₀W₀ in our tests."], "values": {"mean_charges_e": {"C": 0.09, "H": 0.2, "N": -1.33, "Br": -0.07}, "charges_of_unlike_sites_e": {"C1": 0.04, "C2": 0.04, "C3": 0.01, "C4": 0.44, "C5": -0.08, "C6": -0.07, "C7": -0.07, "C8": 0.44, "H1": 0.1, "H2": 0.09, "H3": 0.47, "H4": 0.13}, "mean_basin_volumes_Å3": {"C": 10.2, "H": 5.8, "N": 15.0, "Br": 34.2}}, "structure": {"cell": {"a": 8.843, "b": 6.018, "c": 16.767, "beta": 91.55}, "sites": [["C", "4e", 0.0417, 0.2277, 0.3112], ["C", "4e", 0.0535, 0.6719, 0.9024], ["C", "4e", 0.0791, 0.0468, 0.6025], ["C", "4e", 0.0834, 0.6527, 0.1479], ["C", "4e", 0.1719, 0.0999, 0.3167], ["C", "4e", 0.1781, 0.5965, 0.8622], ["C", "4e", 0.2246, 0.0679, 0.5694], ["C", "4e", 0.3105, 0.6101, 0.0939], ["H", "4e", 0.0391, 0.12, 0.7768], ["H", "4e", 0.0604, 0.6778, 0.4379], ["H", "4e", 0.2613, 0.6139, 0.6669], ["H", "4e", 0.426, 0.6518, 0.0814], ["N", "4e", 0.2249, 0.7422, 0.1418], ["Br", "4e", 0.2861, 0.1938, 0.0061], ["Br", "4e", 0.3431, 0.1997, 0.2608], ["Br", "4e", 0.361, 0.7572, 0.8754]], "relaxed_in": "r²SCAN+rVV10", "starting_structure": "a measured one from the Crystallography Open Database"}, "ground_state": {"method": "r²SCAN+rVV10", "program": "our DFT code", "energy_above_hull_meV_per_atom": 298, "magnetic_order": "none"}, "run_times": {"this_property": ["Our DFT code, r²SCAN+rVV10 single point with Bader charges (64 atoms, 48 k-points): 56 s on 16 vCPUs (Intel Xeon)."]}}